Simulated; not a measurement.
{"formula": "Cs2Hg6S7", "space_group": "P4_2nm", "property": "the band gap as a Kohn–Sham gap plus an explicit derivative discontinuity", "method": {"name": "the GLLB-SC potential, starting from the crystal as relaxed in r²SCAN+rVV10", "program": "GPAW 26.7.0", "run_in": "GLLB-SC", "in_general": "Kuisma and colleagues' potential (2010) models exact exchange, and jumps when an electron is added. It runs self-consistently on the ground state's structure, in any antiferromagnetic order, without spin–orbit coupling. Against measured gaps (Tran and Blaha's list, 2017), at measured cells, ours err by 0.35 eV without bias for 29 common s–p semiconductors. They average 0.8 eV too high for 19 wide-gap insulators, and 0.9 too low for four copper(I) compounds. GPAW gives the levels and the discontinuity, and our own scripts find the band edges. Any check in JDFTx uses pseudopotentials from an atomic solver of our own, since it can't read GPAW's files."}, "values": {"band_gap_in_GLLB-SC_in_eV": 1.57, "excess_of_the_least_direct_gap_over_the_band_gap_in_GLLB-SC_in_eV": 0}, "structure": {"cell": {"a": 14.006, "c": 4.173}, "sites": [["Cs", "4c", 0.1694, 0.1694, 0], ["Hg", "4c", 0.4014, 0.4014, 0.1083], ["Hg", "8d", 0.0749, 0.652, 0.0085], ["S", "2a", 0, 0, 0.284], ["S", "4c", 0.3163, 0.3163, 0.5061], ["S", "8d", 0.0205, 0.3062, 0.5077]], "relaxed_in": "r²SCAN+rVV10", "starting_structure": "a measured one from the Crystallography Open Database"}, "notes_on_the_results": {"notes": ["Band gap in GLLB-SC, by GPAW, on the structure that r²SCAN+rVV10 gave: 1.57 eV, direct, at Γ.", "The Kohn–Sham levels lie 1.08 eV apart, and the derivative discontinuity raises the empty ones by 0.48 eV.", "Band gap in r²SCAN+rVV10 itself, by our DFT code in the ground state: 0.97 eV, direct, at Γ."]}, "run_times": {"this_calculation": ["GPAW, GLLB-SC ground state and band-edge search (30 atoms, 20 k-points): 50 min on 16 vCPUs (AMD EPYC)."]}}